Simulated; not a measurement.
{"formula": "MgMnB4", "space_group": "Pbam", "property": "orbital make-up of the electronic states", "method": {"name": "r²SCAN, with Löwdin's projections of the states", "program": "our DFT code", "known_error": "In our tests on 61 crystals, our DFT code and VASP agreed within 0.05 eV on a centre and 1 point on a share nine times in ten, but another choice of orbitals often changes a share by 10 to 60% of itself, and typically moves a centre by 0.1 eV, or by 0.3 for an early metal's d and 0.7 for a metal's p."}, "notes": ["Our DFT code projects the states on free atoms' orbitals, made orthogonal by Löwdin's method, and our own script averages over energy, so counts and shares are approximate.", "A shell's centre is the mean energy of the middle 80% of its filled states, over all its element's atoms, and its marks are the means around their 10% and 90% points. Its count includes its share of the bonds, so a formally empty shell has one too.", "Energies are from the Fermi level, and states are counted down to −12 eV, or −17 for B 2p. A shell may have gaps between its marks, so its centre is a mean and needn't be a level. Weight in a distant band can pull a mark far out, and the centre too.", "Densities of states are of both spins, and are converged to about 5%, except beside narrow peaks and in dips. Those at the Fermi level are averaged over about 0.1 eV, so beside a steep edge they take in its tail.", "The rest of the states lies in shells that aren't named, such as most elements' outer s, or in no orbital, as between the atoms. Most metals' empty p shells aren't projected on, so their neighbours' counts and shares take in part of that weight.", "The remaining notes are on the crystal's structure and ground state.", "r²SCAN can give a metal moments that are too large, or that the real one lacks, and can choose the wrong order."], "structure": {"cell": {"a": 5.82, "b": 11.186, "c": 3.203}, "sites": [["Mg", "4g", 0.1241, 0.1513, 0], ["Mn", "4g", 0.133, 0.4138, 0], ["B", "4h", 0.021, 0.6946, 0.5], ["B", "4h", 0.1156, 0.5493, 0.5], ["B", "4h", 0.1338, 0.9697, 0.5], ["B", "4h", 0.21, 0.8147, 0.5]], "relaxed_in": "r²SCAN", "starting_structure": "a calculated one from the Open Quantum Materials Database"}, "values": {"filled_shells": {"Mn 3d": {"electrons_per_atom": 5.7, "centre_eV": -3.25, "lower_mark_eV": -6.5, "upper_mark_eV": -1.3}, "B 2p": {"electrons_per_atom": 2.8, "centre_eV": -5.12, "lower_mark_eV": -10.3, "upper_mark_eV": -1.9}}, "states_at_the_fermi_level_per_eV_per_atom": 0.11, "mean_states_per_eV_per_atom_in_ranges_from_the_fermi_level": {"−1.5 to 0 eV": 0.14, "−0.3 to 0 eV": 0.11, "0 to 0.3 eV": 0.22, "0 to 1.5 eV": 0.39}, "shares_at_the_fermi_level_percent": {"Mn 3d": 69, "B 2p": 23, "the rest": 8}, "states_at_the_fermi_level_per_eV_per_atom_of_its_element": {"Mn 3d": 0.45, "B 2p": 0.038}}, "ground_state": {"method": "r²SCAN", "program": "our DFT code", "energy_above_hull_meV_per_atom": 0, "magnetic_order": "antiferromagnetic"}, "notes_on_the_results": {"notes": ["Within 1.5 eV of the Fermi level the density of states, per eV and atom and averaged over about 0.1 eV, is highest (0.60) at +0.90 eV. It stays above half of that from +0.28 to +1.33 eV. Within 1.5 eV of the Fermi level it is lowest (0.058) at −0.75 eV."]}, "run_times": {"this_property": ["Our DFT code, r²SCAN single point with density of states (24 atoms, 264 k-points, 1,320-point k-mesh for the density of states, spin-polarised): 2.6 min on 16 vCPUs (AMD EPYC)."]}}